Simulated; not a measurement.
{"formula": "Cu2SnS3", "space_group": "Cc", "property": "the optical frequencies, with the atoms that move in each", "method": {"name": "lattice dynamics at Γ, starting from the crystal as relaxed in optB88-vdW", "program": "VASP 6.6.1", "run_in": "optB88-vdW", "as_run": ["VASP calculated the vibrations at Γ from displacements in optB88-vdW, for the relaxed crystal."], "in_general": "The harmonic frequencies at the zone centre of the primitive cell are calculated in the ground state's own method and magnetic order, for a metal or an insulator. They leave out the longitudinal shift, anharmonicity and the rest of the zone, so they can't show that a crystal is stable. Against 15 or more crystals' measurements, r²SCAN's and HSE06's highest frequency was typically 2 or 3% off, more if soft. Our DFT code gives the force constants, or VASP the forces on displaced atoms, from which our own scripts take them. The scripts impose the crystal's symmetry and the acoustic sum rule, and find the modes."}, "notes": ["VASP calculated the vibrations at Γ from displacements in optB88-vdW, for the relaxed crystal."], "structure": {"cell": {"a": 6.709, "b": 11.621, "c": 6.74, "beta": 109.68}, "sites": [["Cu", "4a", 0, 0.081, 0], ["Cu", "4a", 0.0117, 0.2472, 0.4989], ["Sn", "4a", 0.0212, 0.4073, 0.0162], ["S", "4a", 0.3707, 0.0918, 0.115], ["S", "4a", 0.3766, 0.2618, 0.636], ["S", "4a", 0.4089, 0.4153, 0.1362]], "relaxed_in": "optB88-vdW", "starting_structure": "a measured one from the Crystallography Open Database"}, "values": {"lowest_optical_vibration_at_Γ_in_cm⁻¹": 53, "highest_vibration_at_Γ_without_the_longitudinal_shift_in_cm⁻¹": 329}, "notes_on_the_results": {"notes": ["Optical vibrations at Γ in cm⁻¹, each with the element that has the largest share of its kinetic energy: 53 (50% Cu), 55 (51% Cu), 60 (76% Cu), 68 (61% Cu), 72 (50% Cu), 75 (63% Cu), 82 (62% Cu), 85 (65% Cu), 89 (52% Cu), 89 (53% Cu), 125 (73% Cu), 127 (49% Cu), 139 (82% Cu), 141 (90% Cu), 142 (78% Cu), 217 (80% S), 219 (81% S), 225 (73% S), 236 (77% S), 240 (80% S), 250 (95% S), 257 (87% S), 261 (90% S), 265 (93% S), 267 (85% S), 269 (93% S), 274 (88% S), 277 (87% S), 291 (97% S), 305 (86% S), 309 (87% S), 324 (81% S), 329 (82% S).", "Each element's frequency in cm⁻¹, if one of its atoms moved in every primitive cell, all in step, with the other atoms held, as a root mean square over sites and directions: Cu 123, Sn 151 and S 251. The root mean square of all the frequencies at Γ, with the three acoustic ones as zero, is 201 cm⁻¹."]}, "run_times": {"this_calculation": ["VASP, optB88-vdW forces in one displaced cell for Γ phonons, 36 runs (12 atoms, 420 k-points): 9.8 to 22 min each on 16 vCPUs, summing to 8.1 h."]}}